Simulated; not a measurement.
{"series": "Interstitial Na at the dislocations of GaN", "what_changes": "the dislocation", "about": "These values are gathered from the members' own records, and the series may have further members that aren't given here. A pair of members is compared in the methods that have both. The methods disagree on it if two put it in opposite orders, each by more than any stated margin, and it's otherwise too close to tell if one is within that margin. Signs are counted likewise. A percentage is null where the mean size is within the margin. Agreement between methods doesn't show that they're right.", "quantities": [{"quantity": "the binding energy at the best place found, with the Fermi level at mid-gap unless a note says otherwise, in eV (positive for attraction)", "methods_and_checks": ["Plane-wave PAW DFT, on periodic arrays of dislocations 1 to 4 nm apart. r²SCAN relaxed the structures, and the other methods are single points. This kind of calculation missed its small check against measurements. In Si, r²SCAN binds neutral O 44% and neutral B 90% more strongly than measured, and neutral Au 53% more weakly, though measurements average over sites. A weaker check of sites, mostly against images of nitride alloys, passed with 9 of 10: in eight cases in GaN, AlN and diamond (four from one experiment) r²SCAN puts the solute on the observed side of the core, as its size alone would, and in GaN it picks the dislocation that gathers more Al, but not the one that gathers more Mg. Binding energies in other hosts, and the charge levels, are unchecked."], "members": [{"member": "perfect basal screw dislocation (shuffle set)", "note": "Its charge is +1 at the core and +1 in the perfect crystal. Its record lists doubts.", "r²SCAN": 0.65, "HSE06": 0.63, "dielectric-dependent r²SCAN hybrid": 0.74}, {"member": "threading edge (a-type) dislocation (5/7 ring)", "note": "Its charge is +1 at the core and +1 in the perfect crystal. Its Fermi level is 51% of the way up the gap.", "r²SCAN": 3.33, "HSE06": 3.27, "dielectric-dependent r²SCAN hybrid": 3.44}, {"member": "threading edge (a-type) dislocation (8 ring)", "note": "Its charge is +1 at the core and +1 in the perfect crystal. Its record lists doubts.", "r²SCAN": 3.81, "HSE06": 3.87, "dielectric-dependent r²SCAN hybrid": 3.93}, {"member": "threading screw (c-type) dislocation", "note": "Its charge is +1 at the core and +1 in the perfect crystal.", "r²SCAN": 1.66, "HSE06": 1.71, "dielectric-dependent r²SCAN hybrid": 1.81}, {"member": "threading mixed (a+c) dislocation", "note": "Its charge is +1 at the core and +1 in the perfect crystal. Its record lists doubts.", "r²SCAN": 2.91, "HSE06": 3.05, "dielectric-dependent r²SCAN hybrid": 3.29}], "agreement": {"margin": 0.03, "all methods": {"on_each_member's_sign": {"agree": 5, "disagree": 0}, "on_each_pair's_order": {"agree": 10, "disagree": 0}}, "HSE06 against r²SCAN": {"on_each_member's_sign": {"agree": 5, "disagree": 0}, "on_each_pair's_order": {"agree": 10, "disagree": 0}, "mean_difference": 0.034, "mean_absolute_difference_as_percent_of_the_mean_size": 2.7, "mean_absolute_difference_in_changes_between_members_as_percent_of_their_mean_size": 6.0}, "dielectric-dependent r²SCAN hybrid against r²SCAN": {"on_each_member's_sign": {"agree": 5, "disagree": 0}, "on_each_pair's_order": {"agree": 10, "disagree": 0}, "mean_difference": 0.17, "mean_absolute_difference_as_percent_of_the_mean_size": 6.9, "mean_absolute_difference_in_changes_between_members_as_percent_of_their_mean_size": 7.8}}}]}